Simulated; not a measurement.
{"formula": "ZrNi2P2", "space_group": "I4/mmm", "property": "relaxed structure and formation energy", "method": {"name": "r²SCAN", "program": "dft", "known_error": "On compounds other than oxides and halides in our tests, it missed measured formation enthalpies by 0.06 eV per atom and volumes by 1.6% on average. Its competing phases and elements may have used any of our builds. Put on one zero, their energies agreed within 0.13 meV per atom in nine of ten, but about one magnetic run in fifty ended in another state."}, "notes": ["A learned potential took the relaxation's first steps, and DFT finished it. No distortion of lower symmetry was looked for, except any that an order of spins or orbitals brings, so the crystal may be unstable against one.", "The hull is built from a list of measured and predicted phases of these elements, in the same method. Most of those were relaxed by a learned potential and then loosely by DFT, which in a few left the potential's cell as it was.", "In our tests the cohesive energies of 22 transition metals missed by 0.4 eV per atom on average, and a compound carries its elements' errors in proportion.", "The states at the Fermi level are averaged over about 0.1 eV.", "The formation energy is relative to ω-Zr (lower in r²SCAN than its usual form), ferromagnetic fcc Ni and black P (measured enthalpies usually start from red P or else from white P, which lies higher).", "A real form can lie above another if it is made at high pressure or temperature. DFT can also misrank two forms, as r²SCAN puts rutile above anatase, and hcp Co above bcc."], "values": {"formation_energy_eV_per_atom": -0.91, "energy_above_hull_meV_per_atom": 101, "cohesive_energy_eV_per_atom": 5.26, "band_gap_eV": 0.0, "states_at_fermi_level_per_eV_per_atom": 0.3, "unenhanced_sommerfeld_coefficient_mJ_per_K2_per_mol_of_atoms": 0.72, "density_g_per_cm3": 6.97, "volume_Å3_per_atom": 12.9, "magnetic_order": "none", "dimensions_of_bonding": 3, "is_polar": false, "nearest_neighbours_Å": {"Ni–P": 2.23, "Zr–P": 2.84}, "neighbours": {"Zr": "8 P at 2.84 Å, 8 Ni at 3.00 Å and 4 Zr at 3.69 Å [2 more P at 3.60 Å]", "Ni": "4 P at 2.23 Å, 4 Ni at 2.61 Å and 4 Zr at 3.00 Å [NiP₄ tetrahedron]", "P": "4 Ni at 2.23 Å, 1 P at 2.24 Å and 4 Zr at 2.84 Å"}, "lowest_mixture_of_other_formulas": [{"formula": "Zr2Ni3P3", "space_group": "Pnma", "share_of_atoms": 0.667, "formation_energy_eV_per_atom": -1.135, "structure_is_from": "the Materials Project"}, {"formula": "Zr6Ni20P13", "space_group": "P-6", "share_of_atoms": 0.217, "formation_energy_eV_per_atom": -0.939, "structure_is_from": "the Materials Project"}, {"formula": "NiP2", "space_group": "Pnnm", "share_of_atoms": 0.117, "formation_energy_eV_per_atom": -0.436, "structure_is_by_analogy": true}], "energy_above_that_mixture_meV_per_atom": 101}, "structure": {"cell": {"a": 3.695, "c": 9.447}, "sites": [["Zr", "2a", 0, 0, 0], ["Ni", "4d", 0, 0.5, 0.25], ["P", "4e", 0, 0, 0.3813]], "relaxed_in": "r²SCAN", "before_relaxation": {"source": "a calculated one from the Materials Project", "space_group": "I4/mmm", "cell": {"a": 3.703, "c": 9.568}, "sites": [["Zr", "2a", 0, 0, 0], ["Ni", "4d", 0, 0.5, 0.25], ["P", "4e", 0, 0, 0.3823]]}}, "notes_on_the_results": {"notes": ["Through its 8 P, Zr shares faces with 4 Zr, edges with 4 Zr and 8 Ni, and corners with 16 Ni. Through its 4 P, Ni shares edges with 4 Zr and 4 Ni, and corners with 8 Zr and 4 Ni (Ni–P–Ni 112°).", "Another structure of this formula, one from Alexandria in space group P-3m1, lies 92 meV per atom below the crystal. That structure has a formation energy of −1.002 eV per atom and 14.3 Å³ per atom, and is listed with 5 atoms in its primitive cell. On its own mesh of k-points, that structure's gap is zero in r²SCAN (a full calculation may find another magnetic order, and a gap that differs by about 1 eV).", "The NiP₂ in the mixture lies 20 meV per atom below a measured form, which is in space group C2/c (COD 1526196).", "The relaxed crystal is itself among the listed phases, one from the Materials Project, and the Materials Project or the COD lists a sample in its space group.", "No lower state came from starting with parallel or opposed spins."]}, "run_times": {"relaxation_and_ground_state": ["r²SCAN single point, 9 runs: from 5 s (5 atoms, 512 k-points, light settings) to 16 s (10 atoms, 256 k-points, spin-polarised, light settings) on 4 vCPUs (AMD EPYC), summing to 78 s.", "r²SCAN single point (10 atoms, 288 k-points, spin-polarised, light settings): 6 s on 16 vCPUs (AMD EPYC).", "r²SCAN relaxation (5 atoms, 576 k-points, 5 steps): 10 s on 4 vCPUs (AMD EPYC).", "r²SCAN single point with band energies (5 atoms, 864 k-points, bands at 284 k-points): 11 s on 4 vCPUs (AMD EPYC).", "Together these used 8.2 vCPU-minutes."]}}